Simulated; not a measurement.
{"formula": "Sr2Cu(AsO4)2", "space_group": "C2/m", "property": "surface energy and band edges", "of": {"face": "(3 1 0)", "termination": "3 O, with O at 0.66 Å beneath it as cut"}, "method": {"name": "r²SCAN on a slab, with HSE06 for the band edges that are marked so", "program": "dft", "known_error": "Magnets with a gap are untested, and on ten faces of other crystals ionisation energies were on average 0.8 eV too low in r²SCAN and 0.4 eV off in HSE06, and up to 1.7 and 1.1 too low."}, "notes": ["The slab was started in the crystal's magnetic order, and no other was tried at the face.", "The band edges are the crystal's own, and leave out the face's states in the gap.", "The moments are sizes, for each element's outermost atoms, however deep those lie. Each is within a sphere whose radius is about 0.4 of its atom's shortest bond, so a change in that bond at the face changes the value by that alone.", "The cut breaks 9.1 Sr–O (2.45 to 2.80 Å) and 3.0 Cu–O (1.94 Å) bonds per nm², for the two new faces together.", "The slab's atoms weren't shaken in DFT, so any distortion that orders the orbitals at the face may have been missed. In our tests with a U on six faces whose ions have a choice of orbitals, shaking lowered two surface energies, by 12 and 23%.", "The slab is bare and stoichiometric. A learned potential (PET-OMat) chose its cut and starting positions, from which r²SCAN relaxed it, with its middle held. A reconstruction may have been missed.", "The remaining notes are on the crystal's structure and ground state.", "r²SCAN can choose the wrong magnetic order, or give one to a crystal that really has none."], "caution": "The crystal's structure or ground state is in some doubt; see the notes after the results.", "structure": {"cell": {"a": 11.817, "b": 5.251, "c": 6.806, "beta": 108.71}, "sites": [["Sr", "4i", 0.3316, 0, 0.2761], ["Cu", "2a", 0, 0, 0], ["As", "4i", 0.3555, 0, 0.7871], ["O", "4i", 0.214, 0, 0.627], ["O", "4i", 0.4518, 0, 0.6553], ["O", "8j", 0.1294, 0.2437, 0.0506]], "relaxed_in": "r²SCAN", "starting_structure": "a calculated one, made by putting other elements into a structure from the Materials Project or the Crystallography Open Database and relaxing it with the learned potential PET-OMat", "slab": {"atoms": 78, "thickness_A": 18.2, "surface_cell": {"a": 6.81, "b": 9.85, "gamma": 101.1}}}, "values": {"surface_energy_J_per_m2": 0.55, "ionisation_energy_eV": 6.99, "electron_affinity_eV": 5.12, "ionisation_energy_hse06_eV": 8.16, "electron_affinity_hse06_eV": 3.94, "gap_at_face_eV": 1.21, "empty_surface_states_below_conduction_bottom_eV": 0.66, "tensile_surface_stress_averaged_over_directions_N_per_m": 1.0, "outer_atoms_move_out_from_slab_middle_A": {"O": {"least": -0.24, "greatest": 0.06}}, "moment_within_spheres_of_topmost_atoms_μB": {"Cu": 0.61}, "their_moment_within_spheres_in_the_crystal_μB": {"Cu": 0.68}}, "ground_state": {"method": "r²SCAN", "program": "dft", "energy_above_hull_meV_per_atom": 8, "magnetic_order": "antiferromagnetic"}, "notes_on_the_results": {"notes": ["The remaining notes are on the crystal's structure and ground state.", "Without a U, the gap in r²SCAN of a compound with moments on an open d shell can be several times too narrow."]}, "run_times": {"this_property": ["The learned potential PET-OMat, first guess at the structure, which DFT may not use (26 atoms): 10 s on 4 vCPUs (AMD EPYC).", "The learned potential PET-OMat, screening and relaxations of candidate slabs, 4 runs: from 2.9 min (at most 96 atoms, 1 face) to 14 min (at most 200 atoms, 5 faces) on 16 vCPUs, summing to 25 min.", "r²SCAN relaxation in a fixed cell, 6 runs (6 k-points, spin-polarised, cell with vacuum): from 53 s (52 atoms, 5 steps) to 1.8 min (78 atoms, 5 steps) on 16 vCPUs (AMD EPYC), summing to 8.5 min.", "r²SCAN single point, 12 runs (spin-polarised): from 12 s (26 atoms, 30 k-points) to 1.7 min (78 atoms, 12 k-points, cell with vacuum) on 16 vCPUs (AMD EPYC), summing to 8.3 min.", "r²SCAN single point with band energies, 4 runs (spin-polarised): from 12 s (26 atoms, 18 k-points, bands at 1 k-point) to 3.1 min (78 atoms, 9 k-points, bands at 17 k-points, cell with vacuum) on 16 vCPUs (AMD EPYC), summing to 8.3 min.", "HSE06 single point with band energies (26 atoms, 18 k-points, bands at 4 k-points, spin-polarised): 50 s on 16 vCPUs (AMD EPYC).", "HSE06 single point, 3 runs (52 atoms, 4 k-points, spin-polarised, cell with vacuum): 1.9 to 3.0 min each on 16 vCPUs (AMD EPYC), summing to 6.8 min.", "Together these used 15 vCPU-hours.", "These runs were for 3 cuts of its faces together."]}}